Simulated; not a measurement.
{"formula": "MnTaS4", "space_group": "P2/m", "property": "magnetic moments under pressure", "method": {"name": "r²SCAN+rVV10, from cells of slightly less and more volume with the shape and atoms relaxed, at 0 K", "program": "dft", "known_error": "In our tests of r²SCAN on three strongly magnetic metals, the net moment's fall with pressure was within 12% of the measured one in two of them, but three times too small in YFe₂, and in 29 crystals whose d ln m/d ln V was 1 or more, another meta-GGA found no magnetic order in half, and typically differed by a factor of two in the rest."}, "notes": ["Its molecules, chains or layers are only weakly bound to one another, so the modulus, and any slope per GPa, is rough.", "The values leave out spin–orbit coupling.", "The remaining notes are on the crystal's structure and ground state.", "Without a U, r²SCAN+rVV10 can turn an insulating sulfide or selenide with moments into a metal, as r²SCAN did GaV₄S₈ in our tests, though most such metals had no gap in HSE06 either.", "r²SCAN+rVV10 can give a metal moments that are too large, or that the real one lacks, and can choose the wrong order."], "structure": {"cell": {"a": 5.943, "b": 3.448, "c": 5.755, "beta": 90}, "sites": [["Mn", "1a", 0, 0, 0], ["Ta", "1e", 0.5, 0.5, 0], ["S", "2m", 0.3263, 0, 0.752], ["S", "2n", 0.1675, 0.5, 0.2396]], "relaxed_in": "r²SCAN+rVV10", "starting_structure": "a calculated one from the Alexandria database"}, "values": {"log_moment_slope_with_log_volume": 0.53, "hydrostatic_bulk_modulus_GPa": 30.9}, "ground_state": {"method": "r²SCAN+rVV10", "program": "dft", "energy_above_hull_meV_per_atom": 27, "magnetic_order": "ferromagnetic"}, "notes_on_the_results": {"notes": ["With 2% less and more volume (steps of 0.02 in ln V), and the shape and atoms relaxed, in the same magnetic order, the pressure changes by +0.68 and −0.56 GPa, which is a bulk modulus of 30.9 GPa. Each 1% of volume changes a by 0.14%, b by 0.17% and c by 0.69%, and the angles too.", "The integral of the spin density's size, which is 0.75 μB per atom, changes by −0.95% when squeezed and by +1.19% when stretched, so d ln m/d ln V is 0.53. The net moment changes by −0.031 and +0.041 μB per formula unit."]}, "run_times": {"this_property": ["r²SCAN+rVV10 relaxation in a fixed cell, 9 runs (6 atoms, 720 k-points, spin-polarised): from 10 s (1 step) to 66 s (3 steps) on 16 vCPUs, summing to 6.0 min."]}}